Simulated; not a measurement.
{"formula": "Ag3PS4", "space_group": "Pmn2_1", "property": "point defect", "of": {"defect": "Cd on Ag's site", "site": ["Ag", "4b", 0.2245, 0.3006, 0.4476]}, "method": {"name": "r²SCAN supercell at one k-point, searched from several starting structures in PBEsol, corrected for its size, and set against HSE06's band edges", "program": "VASP 6.6.1, with our DFT code for the band edges and the permittivity, and pydefect 0.10.1 for the correction", "known_error": "Twenty donors' levels were 0.15 eV from measured ones on average, but the seven deeper than 0.1 eV were 0.4 off and the worst 1.4; formation energies were 0.5 eV off for Schottky and Frenkel pairs, nearly all in halides, and a like calculation of neutral oxygen vacancies was 0.8 eV off."}, "notes": ["Charges from +1 to −1 were calculated, in a supercell of 48 atoms whose images lie 9.5 Å apart. There, at one mean-value k-point, away from Γ, VASP relaxed eleven defect structures with PBEsol, and then, with r²SCAN, the best at each charge that the defect held. A relaxation stops, often at its first step in the second functional, once it is predicted to gain under 4 meV more in the first or 8 meV in the second, and that gain is counted. One that runs out of steps may have up to 50 meV left. The size correction (after Kumagai and Oba) uses a static permittivity of 8.8 to 9.7 by axis. Of two sites it is on the one that is lowest at a charge of +1, by 0.03 eV in PBEsol. Its other charges were started only there, and on another site its levels may differ.", "Only the nearest neighbours are listed, so longer bonds may be left out.", "The remaining notes are on the crystal's structure and ground state.", "r²SCAN puts Cu's and Ag's filled d levels too high, so such a compound's gap is typically 0.6 to 1.1 eV too narrow, and can close."], "caution": "Some of these results are doubtful; see the notes after them.", "structure": {"cell": {"a": 7.64, "b": 6.902, "c": 6.518}, "sites": [["Ag", "2a", 0, 0.1469, 0], ["Ag", "4b", 0.2245, 0.3006, 0.4476], ["P", "2a", 0, 0.806, 0.4711], ["S", "2a", 0, 0.0776, 0.6022], ["S", "2a", 0, 0.8084, 0.157], ["S", "4b", 0.2202, 0.6577, 0.5694]], "relaxed_in": "r²SCAN", "starting_structure": "a measured one from the Crystallography Open Database"}, "values": {"stable_charges": null, "transition_levels": null, "formation_energy_with_fermi_level_at_valence_band_top_eV": null, "formation_energy_with_fermi_level_in_mid_gap_eV": null}, "ground_state": {"method": "r²SCAN", "program": "our DFT code", "energy_above_hull_meV_per_atom": 0, "magnetic_order": "none"}, "notes_on_the_results": {"notes": ["The band edges are HSE06's, by our DFT code, 2.2 eV apart. Aligned by the mean electrostatic potential, HSE06's valence-band top lies 0.50 eV below r²SCAN's, and its conduction-band bottom 0.24 eV above r²SCAN's, whose gap is 1.51 eV with the supercell's settings. Unless it is said below, a deep level stays put while those edges move, so its depth changes by that edge's shift.", "The defect's levels aren't settled, since at a charge of −1 the whole cell rearranged. Started from the same rearrangement, the perfect supercell gains nothing that matters in PBEsol, so the rearrangement is the defect's own, and reaches too far for this cell.", "The study goes on without counting those runs of the defect, so none of the numbers below is settled. That leaves no calculated state at a charge of −1, though one there may be stable. It may lie far lower, so any formation energy below may be far too high, and any charge beyond those that were calculated is a guess. As the Fermi level rises through the gap, the defect's charge goes from +1 to 0. (+1/0) lies 1.99 eV above the valence-band top and 0.25 eV below the conduction-band bottom.", "At a charge of +1, it has 4 S at 2.54 to 2.58 Å, where Ag had 4 S at 2.52 to 2.62 Å. At a charge of 0, with one unpaired electron and 71% of the atoms' spin on two S and one P, it has 4 S at 2.45 to 2.63 Å, where Ag had 4 S at 2.52 to 2.62 Å.", "Formation energy, not settled: 0.74 eV with the Fermi level in mid-gap (−0.38 eV at the valence-band top and 1.62 eV at the conduction-band bottom), under the conditions of growth that favour the defect most, with chemical potentials, counted from the elements at 0 K, of −1.13 eV for Cd and 0.00 eV for Ag, in equilibrium with elemental Ag, solid CdS from the Materials Project and solid Ag₂CdP₂S₆ from OQMD. Where the energy is below zero, the defect would form until it had moved the Fermi level.", "At a charge of 0 the defect can capture a hole from the valence-band top, which frees 1.99 eV. Its luminescence isn't settled, since its levels aren't, so these numbers are only for information. The atoms then move, by 8.4 amu^½ Å in mass-weighted distance, and give 0.92 eV to phonons, so the emission peaks at 1.08 eV. Of that relaxation, 0.04 eV is the correction for the cell's size, mostly for the ions' polarisation beyond it. The motion and its forces are only those within the cell. By the forces that set off that motion, the phonons' mean energy is 23 meV, and so the Huang–Rhys factor is 39. That makes the band 0.34 eV wide at half its height in the cold, and 0.53 eV at 300 K. The two states' parabolas cross 0.32 eV up, which is the classical barrier to capture without light. Any error in HSE06's gap passes into these energies.", "At a charge of −1 at least one starting structure didn't settle, or rearranged the whole cell, and is left out.", "These further numbers aren't settled. A state at a charge of −1 isn't counted, since the whole cell rearranged. If it is counted, then by r²SCAN's own states, at +1, 0 and −1, (+1/−1) lies 0.53 eV below the conduction-band bottom. At a charge of 0 the search for a trapped electron found one that is bound by 0.34 eV, but only 23% of it lies on its leading atom. The distortion that traps the electron costs 0.90 eV, so that its light would peak at 1.00 eV."]}, "run_times": {"this_property": ["Our DFT code, r²SCAN single point (16 atoms, 36 k-points): 15 s on 4 vCPUs (AMD EPYC).", "Our DFT code, HSE06 single point (16 atoms, 36 k-points): 75 s on 16 vCPUs (AMD EPYC).", "Our DFT code, r²SCAN single point with band energies (16 atoms, 54 k-points, bands at 4 k-points): 18 s on 4 vCPUs (AMD EPYC).", "Our DFT code, r²SCAN DFPT Γ-point phonons, permittivity and Born charges with their ground state (16 atoms, 48 k-points, further k-points of its own for the field's response): 1.9 min on 16 vCPUs (AMD EPYC).", "pydefect, finite-size charge corrections, 20 runs: 2 s each on 4 vCPUs (Intel Xeon), summing to 40 s.", "Its runs, timed or not, include those on the perfect crystal, and any on an element, but not those behind its hull of competing phases."]}}